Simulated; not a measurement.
{"material": "amorphous Sc₀.₇Al₀.₃O₁.₂₉N₀.₁₄ on GaN", "family": "amorphous insulators on GaN and silicon carbide", "design": {"channel": "GaN", "host": "Sc", "guest": "Al", "share": 0.3, "nitrogen": 0.1}, "what": "one periodic stack of amorphous Sc₀.₇Al₀.₃O₁.₂₉N₀.₁₄ and GaN(0001), with two interfaces", "formula": "Al15Ga120Sc35H18N128O72", "method": "Quenched from the melt with the learned potential PET-MAD, and partly relaxed in r²SCAN with the channel's inner planes held. The barriers use this stack's line-up, HSE06 edges for the channel, and dielectric-dependent PBE0 edges for the vibrating glass. The channel is two mirrored halves, whose backs are capped with hydrogen and face each other across a gap.", "check_against_measurements": {"summary": "Barriers for holes were compared with 18 photoemission values from three groups, mostly of simple oxides on GaN. A change of insulator within one group's values was 0.63 eV off, against 1.03 eV for predicting no change, but among the metal oxides alone it was hardly better than predicting no change. Barriers for electrons failed the same check (1.6 eV off, no better than no change), and oxynitrides, the interface's own dipole and the other properties are unchecked.", "properties": {"barrier for holes": {"bar": "missed, with an error in a change of 0.63 eV, where 0.5 was allowed and predicting no change gives 1.03", "least_change_taken_as_resolved": "0.65 eV"}}, "failed": {"barrier for electrons": "an error in a change of 1.63 eV, against a bar of 0.50 and 1.60 for predicting no change"}}, "known_limit": "Against 12 measured cases on GaN and SiC, ten of this method's conduction edges were within about 0.8 eV, as often high as low. MgO's was about 3 eV too low, and that of an oxide of Al and Ti 1.5 eV too high. So a change in the barrier for electrons between insulators was no better than predicting none.", "caveats": ["By our own rule, a cell is partly crystallised if its cations' strongest Bragg peak is over half a perfect crystal's. Glassy ones have 0.15 to 0.4 of it, and some lie between.", "The hybrid's gaps of these glasses can miss those of real films by about 2 eV either way. Silica's is 9.9 eV against a measured 8.9 (Afanas'ev and Stesmans, 2000), and MgO's barriers on GaN are 2.3 eV for holes and 0.1 for electrons, against a measured 1.2 and 2.8 (Supardan and colleagues, 2019)."], "quench_ps": 13.8, "partly_crystallised": false, "strongest_bragg_peak_of_the_cations": 0.276, "barriers_ev": {"electrons": 1.426, "holes": 0.692}, "r2scan_gap_at_one_k_point_ev": 2.301, "largest_force_left_ev_angstrom": 0.076, "structure_from_learned_potential": {"lattice_angstrom": [[9.567, 5.524, 0.0], [-9.567, 5.524, 0.0], [0.0, 0.0, 46.038]], "sites_fractional": [["Ga", 0.0004, 0.4942, 0.6104], ["Ga", 0.1684, 0.8296, 0.6094], ["Ga", 0.0023, 0.9984, 0.6094], ["Ga", 0.1709, 0.3302, 0.6059], ["Ga", 0.3376, 0.6648, 0.609], ["Ga", 0.336, 0.1642, 0.6092], ["Ga", 0.5016, 0.4979, 0.6107], ["Ga", 0.6668, 0.829, 0.609], ["Ga", 0.5008, 0.994, 0.61], ["Ga", 0.6672, 0.3319, 0.6095], ["Ga", 0.8308, 0.6655, 0.6115], ["Ga", 0.8308, 0.1609, 0.6058], ["N", 0.167, 0.662, 0.5958], ["N", 0.3341, 0.9969, 0.5956], ["N", 0.1687, 0.1608, 0.5946], ["N", 0.3375, 0.4984, 0.5952], ["N", 0.5029, 0.8304, 0.5945], ["N", 0.501, 0.3318, 0.5957], ["N", 0.667, 0.6631, 0.5956], ["N", 0.8343, 0.9947, 0.5951], ["N", 0.6653, 0.1651, 0.5949], ["N", 0.8349, 0.5005, 0.5968], ["N", 0.9994, 0.8293, 0.5966], ["N", 0.0004, 0.3293, 0.5942], ["Ga", 0.1666, 0.666, 0.5533], ["Ga", 0.3335, 0.9996, 0.5532], ["Ga", 0.1669, 0.165, 0.5525], ["Ga", 0.3349, 0.5007, 0.5528], ["Ga", 0.5005, 0.8332, 0.5528], ["Ga", 0.5, 0.3334, 0.5533], ["Ga", 0.6668, 0.6659, 0.5533], ["Ga", 0.8334, 0.9985, 0.5526], ["Ga", 0.6658, 0.1665, 0.5527], ["Ga", 0.8337, 0.5005, 0.5538], ["Ga", 0.9995, 0.8322, 0.5536], ["Ga", 0.0001, 0.3337, 0.5523], ["N", 0.0, 0.5, 0.5391], ["N", 0.1667, 0.8333, 0.5391], ["N", 0.0, 0.0, 0.5391], ["N", 0.1667, 0.3333, 0.5391], ["N", 0.3333, 0.6667, 0.5391], ["N", 0.3333, 0.1667, 0.5391], ["N", 0.5, 0.5, 0.5391], ["N", 0.6667, 0.8333, 0.5391], ["N", 0.5, 0.0, 0.5391], ["N", 0.6667, 0.3333, 0.5391], ["N", 0.8333, 0.6667, 0.5391], ["N", 0.8333, 0.1667, 0.5391], ["Ga", 0.0, 0.5, 0.4966], ["Ga", 0.1667, 0.8333, 0.4966], ["Ga", 0.0, 0.0, 0.4966], ["Ga", 0.1667, 0.3333, 0.4966], ["Ga", 0.3333, 0.6667, 0.4966], ["Ga", 0.3333, 0.1667, 0.4966], ["Ga", 0.5, 0.5, 0.4966], ["Ga", 0.6667, 0.8333, 0.4966], ["Ga", 0.5, 0.0, 0.4966], ["Ga", 0.6667, 0.3333, 0.4966], ["Ga", 0.8333, 0.6667, 0.4966], ["Ga", 0.8333, 0.1667, 0.4966], ["N", 0.1667, 0.6667, 0.4827], ["N", 0.3333, 1.0, 0.4827], ["N", 0.1667, 0.1667, 0.4827], ["N", 0.3333, 0.5, 0.4827], ["N", 0.5, 0.8333, 0.4827], ["N", 0.5, 0.3333, 0.4827], ["N", 0.6667, 0.6667, 0.4827], ["N", 0.8333, 1.0, 0.4827], ["N", 0.6667, 0.1667, 0.4827], ["N", 0.8333, 0.5, 0.4827], ["N", 0.0, 0.8333, 0.4827], ["N", 1.0, 0.3333, 0.4827], ["Ga", 0.1667, 0.6667, 0.4402], ["Ga", 0.3333, 1.0, 0.4402], ["Ga", 0.1667, 0.1667, 0.4402], ["Ga", 0.3333, 0.5, 0.4402], ["Ga", 0.5, 0.8333, 0.4402], ["Ga", 0.5, 0.3333, 0.4402], ["Ga", 0.6667, 0.6667, 0.4402], ["Ga", 0.8333, 1.0, 0.4402], ["Ga", 0.6667, 0.1667, 0.4402], ["Ga", 0.8333, 0.5, 0.4402], ["Ga", 0.0, 0.8333, 0.4402], ["Ga", 1.0, 0.3333, 0.4402], ["N", 0.0, 0.5, 0.4263], ["N", 0.1667, 0.8333, 0.4263], ["N", 0.0, 0.0, 0.4263], ["N", 0.1667, 0.3333, 0.4263], ["N", 0.3333, 0.6667, 0.4263], ["N", 0.3333, 0.1667, 0.4263], ["N", 0.5, 0.5, 0.4263], ["N", 0.6667, 0.8333, 0.4263], ["N", 0.5, 0.0, 0.4263], ["N", 0.6667, 0.3333, 0.4263], ["N", 0.8333, 0.6667, 0.4263], ["N", 0.8333, 0.1667, 0.4263], ["Ga", 0.0, 0.5, 0.3838], ["Ga", 0.1667, 0.8333, 0.3838], ["Ga", 0.0, 0.0, 0.3838], ["Ga", 0.1667, 0.3333, 0.3838], ["Ga", 0.3333, 0.6667, 0.3838], ["Ga", 0.3333, 0.1667, 0.3838], ["Ga", 0.5, 0.5, 0.3838], ["Ga", 0.6667, 0.8333, 0.3838], ["Ga", 0.5, 0.0, 0.3838], ["Ga", 0.6667, 0.3333, 0.3838], ["Ga", 0.8333, 0.6667, 0.3838], ["Ga", 0.8333, 0.1667, 0.3838], ["N", 0.1667, 0.6667, 0.3699], ["N", 0.3333, 1.0, 0.3699], ["N", 0.1667, 0.1667, 0.3699], ["N", 0.3333, 0.5, 0.3699], ["N", 0.5, 0.8333, 0.3699], ["N", 0.5, 0.3333, 0.3699], ["N", 0.6667, 0.6667, 0.3699], ["N", 0.8333, 1.0, 0.3699], ["N", 0.6667, 0.1667, 0.3699], ["N", 0.8333, 0.5, 0.3699], ["N", 0.0, 0.8333, 0.3699], ["N", 1.0, 0.3333, 0.3699], ["H", 0.3333, 1.0, 0.3477], ["H", 0.1667, 0.1667, 0.3477], ["H", 0.3333, 0.5, 0.3477], ["H", 0.5, 0.8333, 0.3477], ["H", 0.6667, 0.6667, 0.3477], ["H", 0.6667, 0.1667, 0.3477], ["H", 0.8333, 0.5, 0.3477], ["H", 0.0, 0.8333, 0.3477], ["H", 1.0, 0.3333, 0.3477], ["Ga", 0.0009, 0.5009, 0.9966], ["Ga", 0.1661, 0.8328, 0.9999], ["Ga", 0.9894, 0.9924, 0.0], ["Ga", 0.165, 0.3372, 0.0001], ["Ga", 0.3366, 0.6696, 0.001], ["Ga", 0.3265, 0.1617, 0.0028], ["Ga", 0.496, 0.4914, 0.9981], ["Ga", 0.6612, 0.8276, 0.9997], ["Ga", 0.504, 0.0025, 0.0007], ["Ga", 0.6712, 0.3377, 0.0], ["Ga", 0.8346, 0.6662, 0.9981], ["Ga", 0.8358, 0.1647, 0.0019], ["N", 0.1662, 0.6658, 0.0135], ["N", 0.3341, 0.9974, 0.0143], ["N", 0.1585, 0.1645, 0.0135], ["N", 0.335, 0.5003, 0.0134], ["N", 0.5017, 0.8356, 0.015], ["N", 0.4992, 0.328, 0.014], ["N", 0.6636, 0.6602, 0.0125], ["N", 0.827, 0.9937, 0.0147], ["N", 0.6702, 0.1711, 0.0138], ["N", 0.8362, 0.5022, 0.0129], ["N", 0.9984, 0.8309, 0.0139], ["N", 0.9994, 0.3365, 0.014], ["Ga", 0.1661, 0.6662, 0.0559], ["Ga", 0.3335, 0.9988, 0.0566], ["Ga", 0.1646, 0.1663, 0.0563], ["Ga", 0.334, 0.5002, 0.0561], ["Ga", 0.5007, 0.8337, 0.0568], ["Ga", 0.5007, 0.3334, 0.0564], ["Ga", 0.6664, 0.6655, 0.0555], ["Ga", 0.8323, 0.9987, 0.0567], ["Ga", 0.6672, 0.1677, 0.0564], ["Ga", 0.8347, 0.5009, 0.0557], ["Ga", 0.9996, 0.8326, 0.0562], ["Ga", 0.0003, 0.335, 0.0562], ["N", 0.0, 0.5, 0.0703], ["N", 0.1667, 0.8333, 0.0703], ["N", 0.0, 0.0, 0.0703], ["N", 0.1667, 0.3333, 0.0703], ["N", 0.3333, 0.6667, 0.0703], ["N", 0.3333, 0.1667, 0.0703], ["N", 0.5, 0.5, 0.0703], ["N", 0.6667, 0.8333, 0.0703], ["N", 0.5, 0.0, 0.0703], ["N", 0.6667, 0.3333, 0.0703], ["N", 0.8333, 0.6667, 0.0703], ["N", 0.8333, 0.1667, 0.0703], ["Ga", 0.0, 0.5, 0.1128], ["Ga", 0.1667, 0.8333, 0.1128], ["Ga", 0.0, 0.0, 0.1128], ["Ga", 0.1667, 0.3333, 0.1128], ["Ga", 0.3333, 0.6667, 0.1128], ["Ga", 0.3333, 0.1667, 0.1128], ["Ga", 0.5, 0.5, 0.1128], ["Ga", 0.6667, 0.8333, 0.1128], ["Ga", 0.5, 0.0, 0.1128], ["Ga", 0.6667, 0.3333, 0.1128], ["Ga", 0.8333, 0.6667, 0.1128], ["Ga", 0.8333, 0.1667, 0.1128], ["N", 0.1667, 0.6667, 0.1267], ["N", 0.3333, 1.0, 0.1267], ["N", 0.1667, 0.1667, 0.1267], ["N", 0.3333, 0.5, 0.1267], ["N", 0.5, 0.8333, 0.1267], ["N", 0.5, 0.3333, 0.1267], ["N", 0.6667, 0.6667, 0.1267], ["N", 0.8333, 1.0, 0.1267], ["N", 0.6667, 0.1667, 0.1267], ["N", 0.8333, 0.5, 0.1267], ["N", 0.0, 0.8333, 0.1267], ["N", 1.0, 0.3333, 0.1267], ["Ga", 0.1667, 0.6667, 0.1692], ["Ga", 0.3333, 1.0, 0.1692], ["Ga", 0.1667, 0.1667, 0.1692], ["Ga", 0.3333, 0.5, 0.1692], ["Ga", 0.5, 0.8333, 0.1692], ["Ga", 0.5, 0.3333, 0.1692], ["Ga", 0.6667, 0.6667, 0.1692], ["Ga", 0.8333, 1.0, 0.1692], ["Ga", 0.6667, 0.1667, 0.1692], ["Ga", 0.8333, 0.5, 0.1692], ["Ga", 0.0, 0.8333, 0.1692], ["Ga", 1.0, 0.3333, 0.1692], ["N", 0.0, 0.5, 0.1831], ["N", 0.1667, 0.8333, 0.1831], ["N", 0.0, 0.0, 0.1831], ["N", 0.1667, 0.3333, 0.1831], ["N", 0.3333, 0.6667, 0.1831], ["N", 0.3333, 0.1667, 0.1831], ["N", 0.5, 0.5, 0.1831], ["N", 0.6667, 0.8333, 0.1831], ["N", 0.5, 0.0, 0.1831], ["N", 0.6667, 0.3333, 0.1831], ["N", 0.8333, 0.6667, 0.1831], ["N", 0.8333, 0.1667, 0.1831], ["Ga", 0.0, 0.5, 0.2257], ["Ga", 0.1667, 0.8333, 0.2257], ["Ga", 0.0, 0.0, 0.2257], ["Ga", 0.1667, 0.3333, 0.2257], ["Ga", 0.3333, 0.6667, 0.2257], ["Ga", 0.3333, 0.1667, 0.2257], ["Ga", 0.5, 0.5, 0.2257], ["Ga", 0.6667, 0.8333, 0.2257], ["Ga", 0.5, 0.0, 0.2257], ["Ga", 0.6667, 0.3333, 0.2257], ["Ga", 0.8333, 0.6667, 0.2257], ["Ga", 0.8333, 0.1667, 0.2257], ["N", 0.1667, 0.6667, 0.2396], ["N", 0.3333, 1.0, 0.2396], ["N", 0.1667, 0.1667, 0.2396], ["N", 0.3333, 0.5, 0.2396], ["N", 0.5, 0.8333, 0.2396], ["N", 0.5, 0.3333, 0.2396], ["N", 0.6667, 0.6667, 0.2396], ["N", 0.8333, 1.0, 0.2396], ["N", 0.6667, 0.1667, 0.2396], ["N", 0.8333, 0.5, 0.2396], ["N", 0.0, 0.8333, 0.2396], ["N", 1.0, 0.3333, 0.2396], ["H", 0.3333, 1.0, 0.2617], ["H", 0.1667, 0.1667, 0.2617], ["H", 0.3333, 0.5, 0.2617], ["H", 0.5, 0.8333, 0.2617], ["H", 0.6667, 0.6667, 0.2617], ["H", 0.6667, 0.1667, 0.2617], ["H", 0.8333, 0.5, 0.2617], ["H", 0.0, 0.8333, 0.2617], ["H", 1.0, 0.3333, 0.2617], ["N", 0.0008, 0.4688, 0.6515], ["Sc", 0.9451, 0.4439, 0.8956], ["N", 0.4993, 0.1575, 0.701], ["Sc", 0.5028, 0.329, 0.6769], ["O", 0.9589, 0.3391, 0.7616], ["O", 0.219, 0.3873, 0.7573], ["O", 0.1473, 0.6169, 0.7702], ["O", 0.43, 0.1167, 0.8562], ["Sc", 0.0906, 0.0697, 0.882], ["O", 0.6043, 0.0486, 0.7478], ["O", 0.1385, 0.6098, 0.8982], ["O", 0.301, 0.2402, 0.8134], ["Al", 0.5103, 0.8546, 0.9437], ["O", 0.1197, 0.1768, 0.9217], ["Sc", 0.0459, 0.7082, 0.7885], ["Sc", 0.8429, 0.4901, 0.6759], ["O", 0.555, 0.7153, 0.6965], ["Sc", 0.6663, 0.1561, 0.6713], ["O", 0.3364, 0.3076, 0.702], ["O", 0.1127, 0.2484, 0.8613], ["O", 0.8742, 0.6445, 0.8435], ["O", 0.7804, 0.2164, 0.8087], ["O", 0.3551, 0.8148, 0.6939], ["O", 0.958, 0.956, 0.96], ["O", 0.9212, 0.4019, 0.8536], ["Sc", 0.5105, 0.3131, 0.7926], ["O", 0.1802, 0.0042, 0.6945], ["Sc", 0.1391, 0.9956, 0.9407], ["O", 0.0155, 0.5257, 0.957], ["O", 0.6759, 0.9933, 0.6938], ["O", 0.8938, 0.5009, 0.7978], ["Al", 0.8316, 0.4748, 0.8346], ["O", 0.679, 0.3544, 0.9578], ["O", 0.7633, 0.439, 0.9025], ["O", 0.5951, 0.9381, 0.8046], ["O", 0.2812, 0.9093, 0.7466], ["N", 0.5082, 0.9843, 0.6501], ["Sc", 0.2586, 0.72, 0.7329], ["Al", 0.1271, 0.4529, 0.778], ["O", 0.219, 0.997, 0.9014], ["Al", 0.821, 0.3347, 0.7812], ["O", 0.0719, 0.9675, 0.8437], ["O", 0.3799, 0.8253, 0.9149], ["Al", 0.4999, 0.818, 0.6693], ["Sc", 0.2851, 0.39, 0.8417], ["Sc", 0.8525, 0.8031, 0.8518], ["O", 0.669, 0.3307, 0.6504], ["Sc", 0.1835, 0.6873, 0.9407], ["O", 0.523, 0.5017, 0.6506], ["Al", 0.0038, 0.3058, 0.6581], ["Sc", 0.4376, 0.9409, 0.776], ["O", 0.6665, 0.6087, 0.9144], ["Sc", 0.8387, 0.9944, 0.6749], ["O", 0.1572, 0.5357, 0.7085], ["Al", 0.6542, 0.9353, 0.8792], ["O", 0.467, 0.4306, 0.9598], ["O", 0.6659, 0.5207, 0.6988], ["Sc", 0.18, 0.178, 0.6742], ["Sc", 0.5403, 0.759, 0.8314], ["O", 0.8872, 0.8836, 0.7042], ["O", 0.4856, 0.8997, 0.8619], ["Sc", 0.0083, 0.8289, 0.6762], ["O", 0.0052, 0.2105, 0.6909], ["Sc", 0.7444, 0.5282, 0.7402], ["Sc", 0.605, 0.1046, 0.8317], ["Sc", 0.791, 0.8121, 0.9335], ["O", 0.6614, 0.9684, 0.9164], ["Al", 0.7359, 0.516, 0.9343], ["O", 0.0863, 0.0439, 0.7524], ["O", 0.4236, 0.3111, 0.9084], ["Sc", 0.2651, 0.0327, 0.8265], ["Al", 0.6435, 0.648, 0.6723], ["O", 0.9145, 0.2688, 0.9134], ["Al", 0.7276, 0.7012, 0.7798], ["O", 0.0042, 0.9996, 0.6504], ["O", 0.0044, 0.663, 0.6942], ["O", 0.9136, 0.9026, 0.8961], ["O", 0.7609, 0.0792, 0.8567], ["Sc", 0.5532, 0.3201, 0.875], ["Sc", 0.3508, 0.9869, 0.6744], ["O", 0.8194, 0.673, 0.6532], ["O", 0.5531, 0.1621, 0.9095], ["Sc", 0.9945, 0.3512, 0.719], ["O", 0.3486, 0.6004, 0.8424], ["O", 0.3548, 0.7072, 0.9618], ["Sc", 0.3284, 0.6779, 0.882], ["O", 0.8244, 0.6629, 0.9574], ["O", 0.2213, 0.8595, 0.8063], ["N", 0.7308, 0.7894, 0.8129], ["O", 0.3735, 0.2512, 0.7585], ["O", 0.6672, 0.8192, 0.65], ["Sc", 0.1729, 0.6447, 0.6712], ["Al", 0.7684, 0.9574, 0.7956], ["Sc", 0.3998, 0.4256, 0.7397], ["O", 0.1563, 0.31, 0.6455], ["O", 0.9399, 0.0961, 0.8017], ["O", 0.3035, 0.1363, 0.9628], ["O", 0.1684, 0.8245, 0.6501], ["Al", 0.5481, 0.5923, 0.8868], ["O", 0.1296, 0.3691, 0.8102], ["Al", 0.0093, 0.2295, 0.9397], ["O", 0.1614, 0.8402, 0.9593], ["Sc", 0.138, 0.1993, 0.784], ["Sc", 0.2791, 0.0792, 0.7328], ["O", 0.649, 0.3465, 0.8333], ["Sc", 0.3943, 0.9926, 0.892], ["Sc", 0.3155, 0.3866, 0.931], ["O", 0.469, 0.1123, 0.7992], ["O", 0.1573, 0.3557, 0.96], ["O", 0.8395, 0.1593, 0.6468], ["O", 0.433, 0.7687, 0.7535], ["Sc", 0.9426, 0.2327, 0.8369], ["O", 0.3827, 0.5529, 0.9033], ["N", 0.6367, 0.7666, 0.87], ["Sc", 0.6068, 0.8712, 0.7301], ["O", 0.4906, 0.4553, 0.8599], ["O", 0.6371, 0.8109, 0.9594], ["Al", 0.6391, 0.2029, 0.7288], ["O", 0.3521, 0.6767, 0.6487], ["Sc", 0.7158, 0.1588, 0.9334], ["Al", 0.9257, 0.8924, 0.7425], ["O", 0.7648, 0.8852, 0.7581], ["N", 0.802, 0.3233, 0.7054], ["O", 0.8582, 0.1601, 0.9624], ["N", 0.8904, 0.7244, 0.7603], ["O", 0.5405, 0.0167, 0.9609], ["O", 0.6818, 0.3266, 0.7595], ["N", 0.5905, 0.526, 0.766], ["Sc", 0.4796, 0.2435, 0.9418], ["O", 0.341, 0.1727, 0.6501]]}, "structure_after_r2scan": {"lattice_angstrom": [[9.567, 5.524, 0.0], [-9.567, 5.524, 0.0], [0.0, 0.0, 46.038]], "sites_fractional": [["Ga", 0.0011, 0.4975, 0.6107], ["Ga", 0.1689, 0.8329, 0.6097], ["Ga", 0.0027, 0.0014, 0.6096], ["Ga", 0.1712, 0.333, 0.6061], ["Ga", 0.3381, 0.6681, 0.6094], ["Ga", 0.3363, 0.1674, 0.6095], ["Ga", 0.5022, 0.5012, 0.6106], ["Ga", 0.667, 0.8317, 0.6092], ["Ga", 0.5012, 0.9973, 0.6104], ["Ga", 0.6678, 0.3351, 0.6096], ["Ga", 0.8312, 0.6687, 0.6116], ["Ga", 0.8313, 0.1641, 0.6061], ["N", 0.168, 0.6654, 0.5961], ["N", 0.3345, 0.0, 0.5959], ["N", 0.1692, 0.1639, 0.5948], ["N", 0.3377, 0.5014, 0.5954], ["N", 0.5034, 0.8334, 0.5948], ["N", 0.5016, 0.3347, 0.5959], ["N", 0.6678, 0.6664, 0.5956], ["N", 0.8346, 0.9977, 0.5953], ["N", 0.6662, 0.1683, 0.5952], ["N", 0.8355, 0.5036, 0.597], ["N", 0.0, 0.8324, 0.5967], ["N", 0.0008, 0.3322, 0.5944], ["Ga", 0.1668, 0.6664, 0.5535], ["Ga", 0.3336, 0.0, 0.5534], ["Ga", 0.167, 0.1656, 0.5527], ["Ga", 0.335, 0.5012, 0.553], ["Ga", 0.5005, 0.8336, 0.553], ["Ga", 0.5002, 0.3338, 0.5534], ["Ga", 0.667, 0.6665, 0.5534], ["Ga", 0.8334, 0.999, 0.5528], ["Ga", 0.6656, 0.1668, 0.5529], ["Ga", 0.8338, 0.501, 0.5539], ["Ga", 0.9997, 0.8327, 0.5537], ["Ga", 0.0001, 0.334, 0.5525], ["N", 0.0, 0.5, 0.5391], ["N", 0.1667, 0.8333, 0.5391], ["N", 0.0, 0.0, 0.5391], ["N", 0.1667, 0.3333, 0.5391], ["N", 0.3333, 0.6667, 0.5391], ["N", 0.3333, 0.1667, 0.5391], ["N", 0.5, 0.5, 0.5391], ["N", 0.6667, 0.8333, 0.5391], ["N", 0.5, 0.0, 0.5391], ["N", 0.6667, 0.3333, 0.5391], ["N", 0.8333, 0.6667, 0.5391], ["N", 0.8333, 0.1667, 0.5391], ["Ga", 0.0, 0.5, 0.4966], ["Ga", 0.1667, 0.8333, 0.4966], ["Ga", 0.0, 0.0, 0.4966], ["Ga", 0.1667, 0.3333, 0.4966], ["Ga", 0.3333, 0.6667, 0.4966], ["Ga", 0.3333, 0.1667, 0.4966], ["Ga", 0.5, 0.5, 0.4966], ["Ga", 0.6667, 0.8333, 0.4966], ["Ga", 0.5, 0.0, 0.4966], ["Ga", 0.6667, 0.3333, 0.4966], ["Ga", 0.8333, 0.6667, 0.4966], ["Ga", 0.8333, 0.1667, 0.4966], ["N", 0.1667, 0.6667, 0.4827], ["N", 0.3333, 1.0, 0.4827], ["N", 0.1667, 0.1667, 0.4827], ["N", 0.3333, 0.5, 0.4827], ["N", 0.5, 0.8333, 0.4827], ["N", 0.5, 0.3333, 0.4827], ["N", 0.6667, 0.6667, 0.4827], ["N", 0.8333, 1.0, 0.4827], ["N", 0.6667, 0.1667, 0.4827], ["N", 0.8333, 0.5, 0.4827], ["N", 0.0, 0.8333, 0.4827], ["N", 1.0, 0.3333, 0.4827], ["Ga", 0.1667, 0.6667, 0.4402], ["Ga", 0.3333, 1.0, 0.4402], ["Ga", 0.1667, 0.1667, 0.4402], ["Ga", 0.3333, 0.5, 0.4402], ["Ga", 0.5, 0.8333, 0.4402], ["Ga", 0.5, 0.3333, 0.4402], ["Ga", 0.6667, 0.6667, 0.4402], ["Ga", 0.8333, 1.0, 0.4402], ["Ga", 0.6667, 0.1667, 0.4402], ["Ga", 0.8333, 0.5, 0.4402], ["Ga", 0.0, 0.8333, 0.4402], ["Ga", 1.0, 0.3333, 0.4402], ["N", 0.0, 0.5, 0.4263], ["N", 0.1667, 0.8333, 0.4263], ["N", 0.0, 0.0, 0.4263], ["N", 0.1667, 0.3333, 0.4263], ["N", 0.3333, 0.6667, 0.4263], ["N", 0.3333, 0.1667, 0.4263], ["N", 0.5, 0.5, 0.4263], ["N", 0.6667, 0.8333, 0.4263], ["N", 0.5, 0.0, 0.4263], ["N", 0.6667, 0.3333, 0.4263], ["N", 0.8333, 0.6667, 0.4263], ["N", 0.8333, 0.1667, 0.4263], ["Ga", 0.0, 0.5, 0.3838], ["Ga", 0.1667, 0.8333, 0.3838], ["Ga", 0.0, 0.0, 0.3838], ["Ga", 0.1667, 0.3333, 0.3838], ["Ga", 0.3333, 0.6667, 0.3838], ["Ga", 0.3333, 0.1667, 0.3838], ["Ga", 0.5, 0.5, 0.3838], ["Ga", 0.6667, 0.8333, 0.3838], ["Ga", 0.5, 0.0, 0.3838], ["Ga", 0.6667, 0.3333, 0.3838], ["Ga", 0.8333, 0.6667, 0.3838], ["Ga", 0.8333, 0.1667, 0.3838], ["N", 0.1667, 0.6667, 0.3699], ["N", 0.3333, 1.0, 0.3699], ["N", 0.1667, 0.1667, 0.3699], ["N", 0.3333, 0.5, 0.3699], ["N", 0.5, 0.8333, 0.3699], ["N", 0.5, 0.3333, 0.3699], ["N", 0.6667, 0.6667, 0.3699], ["N", 0.8333, 1.0, 0.3699], ["N", 0.6667, 0.1667, 0.3699], ["N", 0.8333, 0.5, 0.3699], ["N", 0.0, 0.8333, 0.3699], ["N", 1.0, 0.3333, 0.3699], ["H", 0.3333, 1.0, 0.3477], ["H", 0.1667, 0.1667, 0.3477], ["H", 0.3333, 0.5, 0.3477], ["H", 0.5, 0.8333, 0.3477], ["H", 0.6667, 0.6667, 0.3477], ["H", 0.6667, 0.1667, 0.3477], ["H", 0.8333, 0.5, 0.3477], ["H", 0.0, 0.8333, 0.3477], ["H", 1.0, 0.3333, 0.3477], ["Ga", 0.0007, 0.5025, 0.9971], ["Ga", 0.1657, 0.8341, 1.0], ["Ga", 0.9888, 0.9934, 0.0002], ["Ga", 0.1651, 0.339, 0.0002], ["Ga", 0.3367, 0.6715, 0.0011], ["Ga", 0.3257, 0.1628, 0.0029], ["Ga", 0.4971, 0.4931, 0.9981], ["Ga", 0.6609, 0.8296, 0.9998], ["Ga", 0.5039, 0.0042, 0.0008], ["Ga", 0.6704, 0.3385, 0.0], ["Ga", 0.8339, 0.6676, 0.9981], ["Ga", 0.8359, 0.1664, 0.0017], ["N", 0.1663, 0.6675, 0.0136], ["N", 0.3337, 0.9988, 0.0143], ["N", 0.158, 0.1658, 0.0135], ["N", 0.3359, 0.5019, 0.0133], ["N", 0.5018, 0.8374, 0.0151], ["N", 0.4986, 0.329, 0.0141], ["N", 0.6637, 0.6624, 0.0125], ["N", 0.8268, 0.9954, 0.0147], ["N", 0.6705, 0.1724, 0.0139], ["N", 0.8355, 0.5034, 0.013], ["N", 0.9981, 0.8318, 0.0139], ["N", 0.9995, 0.3378, 0.0142], ["Ga", 0.166, 0.6664, 0.0559], ["Ga", 0.3333, 0.9989, 0.0566], ["Ga", 0.1645, 0.1665, 0.0563], ["Ga", 0.3342, 0.5004, 0.056], ["Ga", 0.5006, 0.834, 0.0568], ["Ga", 0.5006, 0.3334, 0.0564], ["Ga", 0.6664, 0.6659, 0.0554], ["Ga", 0.8322, 0.9989, 0.0567], ["Ga", 0.6672, 0.1678, 0.0564], ["Ga", 0.8345, 0.5011, 0.0557], ["Ga", 0.9995, 0.8326, 0.0562], ["Ga", 0.0002, 0.335, 0.0562], ["N", 0.0, 0.5, 0.0703], ["N", 0.1667, 0.8333, 0.0703], ["N", 0.0, 0.0, 0.0703], ["N", 0.1667, 0.3333, 0.0703], ["N", 0.3333, 0.6667, 0.0703], ["N", 0.3333, 0.1667, 0.0703], ["N", 0.5, 0.5, 0.0703], ["N", 0.6667, 0.8333, 0.0703], ["N", 0.5, 0.0, 0.0703], ["N", 0.6667, 0.3333, 0.0703], ["N", 0.8333, 0.6667, 0.0703], ["N", 0.8333, 0.1667, 0.0703], ["Ga", 0.0, 0.5, 0.1128], ["Ga", 0.1667, 0.8333, 0.1128], ["Ga", 0.0, 0.0, 0.1128], ["Ga", 0.1667, 0.3333, 0.1128], ["Ga", 0.3333, 0.6667, 0.1128], ["Ga", 0.3333, 0.1667, 0.1128], ["Ga", 0.5, 0.5, 0.1128], ["Ga", 0.6667, 0.8333, 0.1128], ["Ga", 0.5, 0.0, 0.1128], ["Ga", 0.6667, 0.3333, 0.1128], ["Ga", 0.8333, 0.6667, 0.1128], ["Ga", 0.8333, 0.1667, 0.1128], ["N", 0.1667, 0.6667, 0.1267], ["N", 0.3333, 1.0, 0.1267], ["N", 0.1667, 0.1667, 0.1267], ["N", 0.3333, 0.5, 0.1267], ["N", 0.5, 0.8333, 0.1267], ["N", 0.5, 0.3333, 0.1267], ["N", 0.6667, 0.6667, 0.1267], ["N", 0.8333, 1.0, 0.1267], ["N", 0.6667, 0.1667, 0.1267], ["N", 0.8333, 0.5, 0.1267], ["N", 0.0, 0.8333, 0.1267], ["N", 1.0, 0.3333, 0.1267], ["Ga", 0.1667, 0.6667, 0.1692], ["Ga", 0.3333, 1.0, 0.1692], ["Ga", 0.1667, 0.1667, 0.1692], ["Ga", 0.3333, 0.5, 0.1692], ["Ga", 0.5, 0.8333, 0.1692], ["Ga", 0.5, 0.3333, 0.1692], ["Ga", 0.6667, 0.6667, 0.1692], ["Ga", 0.8333, 1.0, 0.1692], ["Ga", 0.6667, 0.1667, 0.1692], ["Ga", 0.8333, 0.5, 0.1692], ["Ga", 0.0, 0.8333, 0.1692], ["Ga", 1.0, 0.3333, 0.1692], ["N", 0.0, 0.5, 0.1831], ["N", 0.1667, 0.8333, 0.1831], ["N", 0.0, 0.0, 0.1831], ["N", 0.1667, 0.3333, 0.1831], ["N", 0.3333, 0.6667, 0.1831], ["N", 0.3333, 0.1667, 0.1831], ["N", 0.5, 0.5, 0.1831], ["N", 0.6667, 0.8333, 0.1831], ["N", 0.5, 0.0, 0.1831], ["N", 0.6667, 0.3333, 0.1831], ["N", 0.8333, 0.6667, 0.1831], ["N", 0.8333, 0.1667, 0.1831], ["Ga", 0.0, 0.5, 0.2257], ["Ga", 0.1667, 0.8333, 0.2257], ["Ga", 0.0, 0.0, 0.2257], ["Ga", 0.1667, 0.3333, 0.2257], ["Ga", 0.3333, 0.6667, 0.2257], ["Ga", 0.3333, 0.1667, 0.2257], ["Ga", 0.5, 0.5, 0.2257], ["Ga", 0.6667, 0.8333, 0.2257], ["Ga", 0.5, 0.0, 0.2257], ["Ga", 0.6667, 0.3333, 0.2257], ["Ga", 0.8333, 0.6667, 0.2257], ["Ga", 0.8333, 0.1667, 0.2257], ["N", 0.1667, 0.6667, 0.2396], ["N", 0.3333, 1.0, 0.2396], ["N", 0.1667, 0.1667, 0.2396], ["N", 0.3333, 0.5, 0.2396], ["N", 0.5, 0.8333, 0.2396], ["N", 0.5, 0.3333, 0.2396], ["N", 0.6667, 0.6667, 0.2396], ["N", 0.8333, 1.0, 0.2396], ["N", 0.6667, 0.1667, 0.2396], ["N", 0.8333, 0.5, 0.2396], ["N", 0.0, 0.8333, 0.2396], ["N", 1.0, 0.3333, 0.2396], ["H", 0.3333, 1.0, 0.2617], ["H", 0.1667, 0.1667, 0.2617], ["H", 0.3333, 0.5, 0.2617], ["H", 0.5, 0.8333, 0.2617], ["H", 0.6667, 0.6667, 0.2617], ["H", 0.6667, 0.1667, 0.2617], ["H", 0.8333, 0.5, 0.2617], ["H", 0.0, 0.8333, 0.2617], ["H", 1.0, 0.3333, 0.2617], ["N", 0.0005, 0.4733, 0.652], ["Sc", 0.9389, 0.4526, 0.8962], ["N", 0.4973, 0.1644, 0.7014], ["Sc", 0.5011, 0.3358, 0.6769], ["O", 0.9572, 0.3523, 0.7619], ["O", 0.2149, 0.3934, 0.7571], ["O", 0.149, 0.6269, 0.771], ["O", 0.4252, 0.1224, 0.8564], ["Sc", 0.0886, 0.0777, 0.8827], ["O", 0.6042, 0.0578, 0.7476], ["O", 0.1355, 0.6119, 0.8986], ["O", 0.2979, 0.247, 0.8133], ["Al", 0.5086, 0.8605, 0.9435], ["O", 0.1176, 0.183, 0.9222], ["Sc", 0.0445, 0.7172, 0.7879], ["Sc", 0.842, 0.4961, 0.676], ["O", 0.5534, 0.7214, 0.6967], ["Sc", 0.6661, 0.162, 0.6716], ["O", 0.3343, 0.3121, 0.7021], ["O", 0.1118, 0.2568, 0.8615], ["O", 0.8658, 0.6469, 0.8471], ["O", 0.7807, 0.2275, 0.8088], ["O", 0.3548, 0.8218, 0.6944], ["O", 0.955, 0.9554, 0.9605], ["O", 0.9191, 0.4099, 0.8542], ["Sc", 0.5061, 0.3178, 0.7927], ["O", 0.1788, 0.0094, 0.6947], ["Sc", 0.1351, 0.9968, 0.9407], ["O", 0.0165, 0.5278, 0.9576], ["O", 0.6758, 0.9996, 0.6938], ["O", 0.8905, 0.5127, 0.7988], ["Al", 0.8287, 0.4828, 0.8354], ["O", 0.6738, 0.3523, 0.9581], ["O", 0.7517, 0.4392, 0.9037], ["O", 0.5958, 0.9482, 0.8046], ["O", 0.2801, 0.917, 0.7472], ["N", 0.5078, 0.9888, 0.6505], ["Sc", 0.2587, 0.7289, 0.7335], ["Al", 0.1263, 0.4616, 0.778], ["O", 0.2173, 0.0032, 0.9017], ["Al", 0.8197, 0.3472, 0.7818], ["O", 0.0686, 0.9758, 0.8447], ["O", 0.3769, 0.829, 0.915], ["Al", 0.4988, 0.8233, 0.6698], ["Sc", 0.2834, 0.3965, 0.8415], ["Sc", 0.8499, 0.8104, 0.8527], ["O", 0.6686, 0.3356, 0.6506], ["Sc", 0.1825, 0.6895, 0.9408], ["O", 0.5225, 0.5076, 0.6505], ["Al", 0.0035, 0.3101, 0.6583], ["Sc", 0.4412, 0.9516, 0.7758], ["O", 0.6612, 0.6152, 0.9144], ["Sc", 0.8377, 0.9994, 0.675], ["O", 0.1551, 0.5436, 0.7092], ["Al", 0.6509, 0.9422, 0.8791], ["O", 0.4741, 0.4361, 0.9594], ["O", 0.6629, 0.5269, 0.6987], ["Sc", 0.1785, 0.1827, 0.6746], ["Sc", 0.539, 0.7674, 0.8313], ["O", 0.8859, 0.8895, 0.7044], ["O", 0.4824, 0.9046, 0.8619], ["Sc", 0.0072, 0.8344, 0.6763], ["O", 0.0039, 0.2167, 0.6913], ["Sc", 0.7406, 0.5364, 0.7403], ["Sc", 0.6054, 0.1158, 0.8318], ["Sc", 0.7877, 0.8167, 0.9336], ["O", 0.6573, 0.9723, 0.9165], ["Al", 0.7201, 0.5164, 0.935], ["O", 0.0845, 0.0506, 0.7527], ["O", 0.4198, 0.3121, 0.9087], ["Sc", 0.2605, 0.0414, 0.8269], ["Al", 0.6415, 0.6541, 0.6723], ["O", 0.9126, 0.2779, 0.9136], ["Al", 0.726, 0.709, 0.7803], ["O", 0.0031, 0.0038, 0.6505], ["O", 0.0028, 0.6691, 0.6944], ["O", 0.9119, 0.9109, 0.8971], ["O", 0.7578, 0.0885, 0.8572], ["Sc", 0.5497, 0.3238, 0.8753], ["Sc", 0.3499, 0.9933, 0.6747], ["O", 0.8189, 0.6773, 0.6532], ["O", 0.5493, 0.1625, 0.9091], ["Sc", 0.9931, 0.3589, 0.7194], ["O", 0.3484, 0.6072, 0.8424], ["O", 0.3547, 0.7125, 0.9621], ["Sc", 0.3256, 0.6814, 0.882], ["O", 0.817, 0.6622, 0.9577], ["O", 0.2125, 0.8681, 0.8068], ["N", 0.731, 0.7983, 0.8134], ["O", 0.3713, 0.2588, 0.7586], ["O", 0.6672, 0.8232, 0.6502], ["Sc", 0.1727, 0.6509, 0.6717], ["Al", 0.7681, 0.9657, 0.7958], ["Sc", 0.3969, 0.4314, 0.7396], ["O", 0.1546, 0.3134, 0.6456], ["O", 0.9386, 0.1046, 0.8022], ["O", 0.3002, 0.1383, 0.963], ["O", 0.1675, 0.8295, 0.6504], ["Al", 0.5451, 0.5977, 0.8863], ["O", 0.1283, 0.3774, 0.8101], ["Al", 0.0097, 0.2402, 0.9396], ["O", 0.1593, 0.8422, 0.9595], ["Sc", 0.1339, 0.2067, 0.7839], ["Sc", 0.2773, 0.0863, 0.733], ["O", 0.6474, 0.3501, 0.834], ["Sc", 0.39, 0.9954, 0.8915], ["Sc", 0.3175, 0.3918, 0.9312], ["O", 0.4662, 0.1196, 0.7993], ["O", 0.1593, 0.362, 0.9603], ["O", 0.8391, 0.1647, 0.6471], ["O", 0.4339, 0.778, 0.754], ["Sc", 0.9414, 0.2422, 0.8371], ["O", 0.3797, 0.5559, 0.9031], ["N", 0.6338, 0.7732, 0.8701], ["Sc", 0.6061, 0.8791, 0.7302], ["O", 0.4865, 0.4584, 0.8601], ["O", 0.6359, 0.8174, 0.9596], ["Al", 0.6386, 0.2128, 0.7291], ["O", 0.3513, 0.6827, 0.6491], ["Sc", 0.7145, 0.1644, 0.9332], ["Al", 0.9236, 0.8996, 0.7427], ["O", 0.7647, 0.8954, 0.7584], ["N", 0.8003, 0.3313, 0.7059], ["O", 0.8581, 0.1649, 0.9623], ["N", 0.8874, 0.7312, 0.7603], ["O", 0.5377, 0.0217, 0.961], ["O", 0.6788, 0.335, 0.76], ["N", 0.5871, 0.5354, 0.766], ["Sc", 0.4756, 0.2401, 0.9415], ["O", 0.3399, 0.1775, 0.6503]]}, "definitions": "The barrier for holes is the channel's valence edge less the insulator's, and that for electrons is the insulator's conduction edge less the channel's. By our own rule, the glass's valence edge passes over one filled level for every 20 anions, which in oxides usually puts it 0.2 to 0.7 eV under the highest, and with nitrogen can put it further. Its conduction edge passes over up to as many empty levels that are spread over fewer than ten atoms.", "run_times": ["r²SCAN and HSE06 on the channel's crystal (4 atoms): 11 s on 16 vCPUs (Intel Xeon).", "melt, quench and vibrations of the glass with PET-MAD, 6 runs (114 atoms): 1,691 to 1,789 s each on 4 vCPUs (AMD EPYC).", "r²SCAN relaxation of the glass in the DFT code, 6 runs (114 atoms): 129 to 417 s each on 16 vCPUs (AMD EPYC, Intel Xeon).", "levels of the glass in the DFT code, once with HSE06 and twice with dielectric-dependent PBE0, 6 runs (114 atoms): 328 to 854 s each on 16 vCPUs (Intel Xeon).", "melt and quench of the insulator on the channel with PET-MAD, 10 runs (298 atoms): 1,222 to 1,636 s each on 16 vCPUs (AMD EPYC).", "r²SCAN relaxation of the stack in the DFT code, 10 runs (388 atoms): 391 to 785 s each on 16 vCPUs (AMD EPYC, Intel Xeon)."]}